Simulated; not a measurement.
{"property": "hyperfine couplings of a paramagnetic defect, as ESR and ENDOR would see them", "host": "bixbyite Y₂O₃", "formula": "Y2O3", "defect": "Ti on a site of Y", "symbol": "Ti_Y", "charge": 2, "spin_S": "1/2", "lies_on": "site 2 of Y's 2 kinds (6 O at a mean 2.28 Å in the crystal)", "method": "Every coupling is calculated by DFT, and not measured, in the plane-wave PAW program VASP 6.6.1 (a patched build), with the tensors as in Szász, Hornos, Marsman and Gali (Phys. Rev. B 88, 075202). Each is under its method's name: the screened hybrid HSE06; DD-PBE0, an unscreened hybrid with a share of 1/ε∞ = 0.267 of exact exchange (with ε∞ from r²SCAN in our DFT code); the meta-GGA r²SCAN; or the GGA PBEsol. With less exact exchange a trapped carrier tends to spread further. The cell has 160 sites, on r²SCAN's lattice from our DFT code, with the Γ point alone, a cutoff of 400 eV and the PAW files O, Ti_sv and Y_sv. The starting structure and the spin came from an earlier search over sites, shapes and spins, in r²SCAN and HSE06 in our DFT code. HSE06 relaxed it at that spin, aiming at forces under 0.05 eV/Å. Each method was then made self-consistent at that one structure and spin, from HSE06's orbitals. The contact term includes VASP's perturbative term for the core's polarisation at O and Ti, which VASP finds with a GGA's potential in every method. It leaves out the frozen core's polarisation at Y. The calculation is scalar-relativistic, with no spin–orbit coupling, and so has no g shift and no orbital term. It has no vibrations either. Nuclear spins, moments and abundances are from EasySpin's table, after Stone (IAEA INDC(NDS)-0658 and 0650).", "lab_check": "For nuclei other than transition-metal guests' own, the method passed its check against 73 measured couplings of 45 centres: HSE06's median error in a coupling's size was 7%, with 65 within 30%. DD-PBE0's was 7%, r²SCAN's 10% and PBEsol's 19%. HSE06's median error in 16 measured quadrupole couplings' sizes was 8%, and 58 of 71 centres had the point group of their source's model. Signs weren't checked, and many of the measured values were read from abstracts or from others' tables. Another 8 measured centres have no finished calculation.", "known_error": "In tests in HSE06 on a few centres, the largest coupling of the atom with the most spin changed by up to 7% in a cell twice as large (5 centres, in SiC, AlN, Si₃N₄ and HfO₂), by up to 3% with a higher cutoff and finer grids (9 centres), and by under 1% when relaxed further (10). In the first two of those tests, weaker couplings changed by up to 11% and 6%. All of those were at the Γ point. For five more centres in smaller cells of InGaZnO₄, In₂O₃ and ZnO, three of them at a mean-value point, the higher cutoff and finer grids changed none by over 4%. In narrower gaps the spin reaches further, and the errors are larger: for Se⁺ in Si, in PBEsol, 512 sites on a mesh changed the nearest Si's coupling by about 20%, and a weaker one by over a factor of two. Each PAW file was tested on a few small radicals or free ions, against all-electron X2C in PySCF in the same functional, with the coupling's operator by our own code. Each isotope below has VASP's error in a for the worst test with s-like spin, and for the worst with pure p or d spin, whose a comes from polarisation alone, where there was such a test. Those errors are percentages of the all-electron HSE06 value, and a positive one lies on the side away from zero. With p or d spin, much of r²SCAN's and PBEsol's difference from HSE06 in a is this error in the core's treatment, so b and the atoms' spins compare the functionals more fairly. The field gradients weren't tested in that way. Quadrupole couplings of B, Zn, Ga, Ge and In may be somewhat off. Searching 47 defects again, with three times the random moves, found a state that was over 0.1 eV lower at 5 of their 154 stable charges (3%), all in oxides.", "definitions": "Couplings are for H = S·A·I, with the state's whole spin S, and include the sign of the isotope's magnetic moment. The isotropic part a is the contact term. The axial part b is half of the dipolar principal value of largest size, so an axial tensor has a + 2b along its axis and a − b across it. At g = 2, 28.0 MHz splits a line by 1 mT. Vzz is the electric field gradient's principal value of largest size, and η is |Vxx − Vyy|/|Vzz|. In the methods other than HSE06, b and Vzz are from the principal values whose axes lie nearest to HSE06's. An atom's spin is the net spin, in electrons, of all the space that is nearer to it than to any other atom, so a vacancy's is shared among its neighbours. The parts by angular momentum are those within its PAW sphere, which misses much of a diffuse orbital and can take in some of a neighbour's. Places are in Å from the defect's middle. They and the axes are in the Cartesian frame of the primitive cell below. A small v is a vacancy.", "structure_in_HSE06": {"in_words": "One Ti lies on a 6-fold site of Y, with 5 O at 1.85 to 2.13 Å.", "atoms_as_element_x_y_z_spin": ["Ti 0.00 0.00 0.00 -0.02", "O -1.38 0.82 -0.92 0.00", "O 0.76 -1.36 -1.09 0.05", "O 0.78 0.97 1.48 0.03", "O -1.19 -1.07 1.13 0.04", "O 1.28 1.29 -1.12 0.00", "O 1.60 -1.89 1.56 0.82"]}, "spin_on_all_atoms_by_element": {"HSE06": {"O": 1.04, "Ti": -0.02, "Y": -0.03}, "DD-PBE0": {"O": 1.04, "Ti": -0.02, "Y": -0.03}, "r²SCAN": {"O": 1.04, "Ti": -0.02, "Y": -0.03}, "PBEsol": {"O": 1.04, "Ti": -0.01, "Y": -0.02}}, "isotopes": {"⁴⁷Ti": {"I": "5/2", "γ/2π_MHz/T": -2.404, "Q_barn": 0.302, "natural_abundance_percent": 7.44, "tests_on_radicals": {"with pure d spin": {"all_electron_a_in_HSE06_MHz": 54.8, "VASP's_error_percent": {"HSE06": 21, "r²SCAN": -7}}, "with s-like spin": {"all_electron_a_in_HSE06_MHz": -40.1, "VASP's_error_percent": {"HSE06": -18, "r²SCAN": 28, "PBEsol": -20}}, "VASP's_error_in_b_in_HSE06_percent": 6}}, "¹⁷O": {"I": "5/2", "γ/2π_MHz/T": -5.774, "Q_barn": -0.0256, "natural_abundance_percent": 0.038, "tests_on_radicals": {"with s-like spin": {"all_electron_a_in_HSE06_MHz": -275, "VASP's_error_percent": {"HSE06": 3, "r²SCAN": 15, "PBEsol": 6}}, "with pure p spin": {"all_electron_a_in_HSE06_MHz": -58.8, "VASP's_error_percent": {"HSE06": 5, "r²SCAN": 69, "PBEsol": 19}}, "VASP's_error_in_b_in_HSE06_percent": 2}}, "⁸⁹Y": {"I": "1/2", "γ/2π_MHz/T": -2.095, "natural_abundance_percent": 100.0, "tests_on_radicals": {"with pure d spin": "none", "with s-like spin": {"all_electron_a_in_HSE06_MHz": -782, "VASP's_error_percent": {"HSE06": 3, "r²SCAN": 4, "PBEsol": 3}}, "VASP's_error_in_b_in_HSE06_percent": 8}}}, "about_the_shells": "No symmetry was imposed on the runs. The approximate point group has those of the crystal's operations that keep the nearby atoms within 0.07 Å (0.2 Å in a flexible network, if its bonds match), and the main spins and their couplings within 15%, in HSE06 or on a mesh if one was run. Spins and tensors are averaged over it, since the supercell and its k-point often have less symmetry than the defect. Where they split like nuclei by more than that, the group found is too low. A shell is the nuclei of one element that lie about as far from the defect's middle and whose principal values match within about 5% of the largest, by symmetry or by chance. Its values are their mean, and its place, neighbours and axis are those of one of them. Only the defect's own atoms, those with the most spin and the most strongly coupled are given, and none that lies nearly as close to the defect's image in the next cell. The values are for one frozen structure, whose spin can be gathered on fewer atoms than ESR finds. A real centre that hops or tunnels between like distortions shows their average, and one on another of the host's sites may differ.", "approximate_point_group": "C1", "shells": [{"nucleus": "⁴⁷Ti", "count": 1, "role": "the defect's own", "place_Å": "0.00 0.00 0.00", "from_the_nearest_atom_with_the_most_spin_Å": 2.93, "neighbours": "5 O at 1.85 to 2.13 Å", "spin_on_each_atom": {"HSE06": -0.016, "DD-PBE0": -0.015, "r²SCAN": -0.016, "PBEsol": -0.013}, "spin_in_its_sphere_in_HSE06": {"s": -0.001, "p": -0.002, "d": -0.014}, "isotropic_a_MHz": {"HSE06": 1.5, "DD-PBE0": 1.61, "r²SCAN": 1.9, "PBEsol": 0.49}, "core's_part_of_a_in_HSE06_MHz": -0.76, "axial_b_MHz": {"HSE06": 0.19, "DD-PBE0": 0.19, "r²SCAN": 0.17, "PBEsol": 0.06}, "principal_values_in_HSE06_MHz": [1.88, 1.37, 1.27], "axis_of_b_in_HSE06": "0.68 -0.49 0.55", "quadrupole_coupling_eQVzz/h_MHz": {"HSE06": 18.5, "DD-PBE0": 18.6, "r²SCAN": 18.3, "PBEsol": 16.3}, "η_in_HSE06": 0.78}, {"nucleus": "¹⁷O", "count": 1, "role": "the one with the most spin in HSE06", "place_Å": "1.60 -1.89 1.56", "neighbours": "3 Y at 2.25 to 2.36 Å", "spin_on_each_atom": {"HSE06": 0.819, "DD-PBE0": 0.832, "r²SCAN": 0.722, "PBEsol": 0.577}, "spin_in_its_sphere_in_HSE06": {"s": 0.011, "p": 0.654}, "isotropic_a_MHz": {"HSE06": -41.3, "DD-PBE0": -42.3, "r²SCAN": -83.4, "PBEsol": -21.1}, "core's_part_of_a_in_HSE06_MHz": 103, "axial_b_MHz": {"HSE06": -121, "DD-PBE0": -123, "r²SCAN": -108, "PBEsol": -84.3}, "principal_values_in_HSE06_MHz": [-283, 80.1, 78.7], "axis_of_b_in_HSE06": "-0.59 0.61 -0.52", "quadrupole_coupling_eQVzz/h_MHz": {"HSE06": -14.8, "DD-PBE0": -15.1, "r²SCAN": -13.0, "PBEsol": -9.89}, "η_in_HSE06": 0.06}, {"nucleus": "¹⁷O", "count": 1, "place_Å": "3.45 -3.92 1.38", "from_the_nearest_atom_with_the_most_spin_Å": 2.75, "neighbours": "4 Y at 2.21 to 2.38 Å", "spin_on_each_atom": {"HSE06": 0.08, "DD-PBE0": 0.074, "r²SCAN": 0.111, "PBEsol": 0.134}, "spin_in_its_sphere_in_HSE06": {"s": 0.002, "p": 0.074}, "isotropic_a_MHz": {"HSE06": -14.7, "DD-PBE0": -14.8, "r²SCAN": -20.1, "PBEsol": -10.6}, "core's_part_of_a_in_HSE06_MHz": 11.8, "axial_b_MHz": {"HSE06": -13.9, "DD-PBE0": -13.1, "r²SCAN": -18.4, "PBEsol": -20.6}, "principal_values_in_HSE06_MHz": [-42.6, -0.93, -0.73], "axis_of_b_in_HSE06": "-0.64 0.73 0.25", "quadrupole_coupling_eQVzz/h_MHz": {"HSE06": -1.22, "DD-PBE0": -1.13, "r²SCAN": -1.71, "PBEsol": -2.03}, "η_in_HSE06": 0.9}, {"nucleus": "¹⁷O", "count": 1, "place_Å": "0.76 -1.36 -1.09", "from_the_nearest_atom_with_the_most_spin_Å": 2.83, "neighbours": "1 Ti at 1.90 Å and 3 Y at 2.40 to 2.54 Å", "spin_on_each_atom": {"HSE06": 0.049, "DD-PBE0": 0.047, "r²SCAN": 0.062, "PBEsol": 0.073}, "spin_in_its_sphere_in_HSE06": {"s": 0.001, "p": 0.045}, "isotropic_a_MHz": {"HSE06": -7.77, "DD-PBE0": -7.83, "r²SCAN": -10.4, "PBEsol": -5.2}, "core's_part_of_a_in_HSE06_MHz": 7.36, "axial_b_MHz": {"HSE06": -8.59, "DD-PBE0": -8.27, "r²SCAN": -10.2, "PBEsol": -11.2}, "principal_values_in_HSE06_MHz": [-24.9, 0.85, 0.79], "axis_of_b_in_HSE06": "0.36 -0.21 0.91", "quadrupole_coupling_eQVzz/h_MHz": {"HSE06": -1.6, "DD-PBE0": -1.61, "r²SCAN": -1.56, "PBEsol": -1.36}, "η_in_HSE06": 0.71}, {"nucleus": "¹⁷O", "count": 1, "place_Å": "-1.19 -1.07 1.13", "from_the_nearest_atom_with_the_most_spin_Å": 2.94, "neighbours": "1 Ti at 1.96 Å and 3 Y at 2.39 to 2.53 Å", "spin_on_each_atom": {"HSE06": 0.036, "DD-PBE0": 0.035, "r²SCAN": 0.048, "PBEsol": 0.058}, "spin_in_its_sphere_in_HSE06": {"s": 0.001, "p": 0.034}, "isotropic_a_MHz": {"HSE06": -4.66, "DD-PBE0": -4.72, "r²SCAN": -6.62, "PBEsol": -2.51}, "core's_part_of_a_in_HSE06_MHz": 5.48, "axial_b_MHz": {"HSE06": -6.45, "DD-PBE0": -6.2, "r²SCAN": -7.97, "PBEsol": -8.85}, "principal_values_in_HSE06_MHz": [-17.6, 1.8, 1.79], "axis_of_b_in_HSE06": "0.93 -0.32 0.19", "quadrupole_coupling_eQVzz/h_MHz": {"HSE06": -0.94, "DD-PBE0": -0.95, "r²SCAN": -0.77, "PBEsol": -0.63}, "η_in_HSE06": 0.48}, {"nucleus": "¹⁷O", "count": 1, "place_Å": "0.78 0.97 1.48", "from_the_nearest_atom_with_the_most_spin_Å": 2.98, "neighbours": "1 Ti at 1.94 Å and 3 Y at 2.41 to 2.51 Å", "spin_on_each_atom": {"HSE06": 0.029, "DD-PBE0": 0.028, "r²SCAN": 0.037, "PBEsol": 0.043}, "spin_in_its_sphere_in_HSE06": {"s": 0.001, "p": 0.027}, "isotropic_a_MHz": {"HSE06": -4.42, "DD-PBE0": -4.46, "r²SCAN": -6.08, "PBEsol": -2.93}, "core's_part_of_a_in_HSE06_MHz": 4.4, "axial_b_MHz": {"HSE06": -5.26, "DD-PBE0": -5.09, "r²SCAN": -6.31, "PBEsol": -6.72}, "principal_values_in_HSE06_MHz": [-14.9, 0.87, 0.82], "axis_of_b_in_HSE06": "-0.27 0.96 -0.02", "quadrupole_coupling_eQVzz/h_MHz": {"HSE06": 2.08, "DD-PBE0": 2.09, "r²SCAN": 2.02, "PBEsol": 1.77}, "η_in_HSE06": 0.71}, {"nucleus": "⁸⁹Y", "count": 1, "place_Å": "2.48 -2.84 -0.29", "from_the_nearest_atom_with_the_most_spin_Å": 2.25, "neighbours": "6 O at 2.21 to 2.40 Å", "spin_on_each_atom": {"HSE06": -0.012, "DD-PBE0": -0.012, "r²SCAN": -0.013, "PBEsol": -0.01}, "spin_in_its_sphere_in_HSE06": {"s": -0.002, "p": -0.007, "d": -0.014}, "isotropic_a_MHz": {"HSE06": 8.42, "DD-PBE0": 8.47, "r²SCAN": 8.33, "PBEsol": 6.72}, "axial_b_MHz": {"HSE06": 0.15, "DD-PBE0": 0.16, "r²SCAN": 0.18, "PBEsol": 0.11}, "principal_values_in_HSE06_MHz": [8.72, 8.35, 8.18], "axis_of_b_in_HSE06": "-0.59 0.61 0.53"}, {"nucleus": "⁸⁹Y", "count": 1, "place_Å": "-0.25 -2.47 2.83", "from_the_nearest_atom_with_the_most_spin_Å": 2.32, "neighbours": "6 O at 2.21 to 2.39 Å", "spin_on_each_atom": {"HSE06": -0.008, "DD-PBE0": -0.007, "r²SCAN": -0.008, "PBEsol": -0.007}, "spin_in_its_sphere_in_HSE06": {"s": -0.001, "p": -0.005, "d": -0.009, "f": 0.001}, "isotropic_a_MHz": {"HSE06": 6.13, "DD-PBE0": 6.19, "r²SCAN": 6.14, "PBEsol": 4.87}, "axial_b_MHz": {"HSE06": -0.14, "DD-PBE0": -0.15, "r²SCAN": -0.18, "PBEsol": -0.15}, "principal_values_in_HSE06_MHz": [6.39, 6.15, 5.84]}], "agreement_between_methods": {"about": "Each is against HSE06. The overlap is 1 − Σ|s − s′|/Σ(|s| + |s′|) over all atoms, and is 1 where their spins are the same. The counts and the mean are over the shells above that have a principal value of 5 MHz or more in HSE06, and the mean is of the changes' sizes, in the principal value whose axis lies nearest to that of HSE06's largest. DD-PBE0 has nearly HSE06's share of exact exchange in this host, so their agreement is little test.", "DD-PBE0": {"overlap_of_the_atoms'_spins": 0.99, "shells_with_the_same_sign_of_a": "7 of 7", "same_strongest_shell": true, "mean_change_in_the_largest_principal_value_percent": 2}, "r²SCAN": {"overlap_of_the_atoms'_spins": 0.91, "shells_with_the_same_sign_of_a": "7 of 7", "same_strongest_shell": true, "mean_change_in_the_largest_principal_value_percent": 17}, "PBEsol": {"overlap_of_the_atoms'_spins": 0.78, "shells_with_the_same_sign_of_a": "7 of 7", "same_strongest_shell": true, "mean_change_in_the_largest_principal_value_percent": 19}}, "host_crystal": {"space_group": "Ia-3", "primitive_cell_Å": ["5.3045 5.3045 5.3045", "5.3045 -5.3045 -5.3045", "-5.3045 5.3045 -5.3045"], "supercell_matrix": [[-1, 1, 0], [0, -1, 1], [1, 2, 1]], "nearest_image_Å": 15}, "run_times": ["a rough start in PBEsol or PBEsol+U, an HSE06 relaxation, and the couplings in HSE06 and then in the three other methods, in VASP (160 atoms): 6,345 s on 32 vCPUs (AMD EPYC)."]}